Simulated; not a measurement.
{"formula": "C13H12N2O2", "space_group": "Cc", "property": "relaxed structure and formation energy", "method": {"name": "r²SCAN+rVV10", "program": "dft", "known_error": "On molecular and organic crystals with hydrogen in our tests, none with a Hubbard U, it put 14 formation energies 0.1 eV per atom below their measured enthalpies, and made volumes 5% too small, on average. Its competing phases and elements may have used any of our builds. Put on one zero, their energies agreed within 0.13 meV per atom in nine of ten, but about one magnetic run in fifty ended in another state."}, "notes": ["The hull is built from a list of measured and predicted phases of these elements, in the same method. Most of those were relaxed by a learned potential and then loosely by DFT, which in a few left the potential's cell as it was.", "The formation energy leaves out zero-point energy, which matters with so much hydrogen.", "The cohesive energy is relative to free atoms, and not to free molecules.", "An organic compound can lie far above the hull and still keep, since its bonds change only over high barriers.", "The groups are judged by their atoms' distances, and leave out bonds to metals.", "A label such as C1 counts that element's sites, in the structure's order.", "The formation energy is relative to graphite, H₂ molecules, O₂ molecules and N₂ molecules.", "Our list of phases has no other structure of this formula, so none was compared.", "In a crystal of molecules, the gap in r²SCAN+rVV10 was typically 35 to 45% narrower than by G₀W₀ in our tests."], "values": {"formation_energy_eV_per_atom": -0.147, "energy_above_hull_meV_per_atom": 201, "cohesive_energy_eV_per_atom": 5.1, "band_gap_eV": 2.95, "gap_is_direct": true, "least_direct_gap_eV": 2.95, "density_g_per_cm3": 1.38, "volume_Å3_per_atom": 9.45, "magnetic_order": "none", "covalent_groups_of_non_metals_per_formula_unit": {"C13H12N2O2": 1}, "dimensions_of_bonding": 0, "is_polar": true, "nearest_neighbours_Å": {"H–O": 1.02, "C–H": 1.08, "C–O": 1.22, "C–N": 1.34, "C–C": 1.38}, "neighbours": {"C1, C5, C6, C7, C8, C10 and C13": "1 H at 1.08 to 1.09 Å and 2 C at 1.38 to 1.39 Å (C–C–C 117 to 121°)", "C2": "2 N at 1.35 and 1.37 Å and 1 C at 1.42 Å", "C3": "1 H at 1.08 Å, 1 N at 1.34 Å and 1 C at 1.38 Å (N–C–C 124°)", "C4": "3 H at 1.09 Å and 1 N at 1.46 Å", "C9": "2 O at 1.22 and 1.33 Å (124° apart) and 1 C at 1.49 Å", "C11": "2 C at 1.39 Å and 1 N at 1.42 Å", "C12": "3 C (1 at 1.39, 1 at 1.42 and 1 at 1.49 Å)", "H1, H2, H3, H4, H5, H6, H7, H9, H10, H11 and H12": "1 C at 1.08 to 1.09 Å", "H8": "1 O at 1.02 Å, facing 1 N at 1.66 Å (O–H···N 161°)", "O1": "1 H at 1.02 Å and 1 C at 1.33 Å", "O2": "1 C at 1.22 Å", "N1": "3 C (1 at 1.37, 1 at 1.42 and 1 at 1.46 Å)", "N2": "2 C at 1.34 and 1.35 Å (120° apart)"}, "lowest_mixture_of_other_formulas": [{"formula": "NH3·H2O", "space_group": "Pbca", "share_of_atoms": 0.483, "formation_energy_eV_per_atom": -0.675}, {"formula": "C", "share_of_atoms": 0.431}, {"formula": "CH4", "space_group": "I-43m", "share_of_atoms": 0.086, "formation_energy_eV_per_atom": -0.258, "structure_is_from": "the Materials Project"}], "energy_above_that_mixture_meV_per_atom": 201}, "structure": {"cell": {"a": 11.477, "b": 8.603, "c": 11.386, "beta": 102.93}, "sites": [["C", "4a", 0, 0.0105, 0], ["C", "4a", 0.0127, 0.2919, 0.4187], ["C", "4a", 0.0843, 0.0958, 0.5563], ["C", "4a", 0.1296, 0.4708, 0.9498], ["C", "4a", 0.2192, 0.1071, 0.3121], ["C", "4a", 0.228, 0.2153, 0.2238], ["C", "4a", 0.317, 0.018, 0.3667], ["C", "4a", 0.3358, 0.2314, 0.1882], ["C", "4a", 0.3547, 0.2788, 0.7275], ["C", "4a", 0.4207, 0.4614, 0.8956], ["C", "4a", 0.4243, 0.0333, 0.33], ["C", "4a", 0.4271, 0.3124, 0.8508], ["C", "4a", 0.4336, 0.1401, 0.2404], ["H", "4a", 0.0168, 0.3505, 0.711], ["H", "4a", 0.1206, 0.4393, 0.0405], ["H", "4a", 0.1518, 0.0644, 0.6357], ["H", "4a", 0.1384, 0.3659, 0.8992], ["H", "4a", 0.1354, 0.0909, 0.3385], ["H", "4a", 0.1508, 0.2856, 0.1843], ["H", "4a", 0.2095, 0.4585, 0.4567], ["H", "4a", 0.1971, 0.3188, 0.6248], ["H", "4a", 0.3105, 0.0618, 0.9387], ["H", "4a", 0.3443, 0.3153, 0.1192], ["H", "4a", 0.3559, 0.4585, 0.3445], ["H", "4a", 0.4964, 0.3731, 0.535], ["O", "4a", 0.2478, 0.3461, 0.7079], ["O", "4a", 0.3913, 0.2046, 0.6522], ["N", "4a", 0.0251, 0.4431, 0.3857], ["N", "4a", 0.0893, 0.2425, 0.519]], "relaxed_in": "r²SCAN+rVV10", "before_relaxation": {"source": "a measured one from the Crystallography Open Database", "space_group": "Cc", "cell": {"a": 11.711, "b": 8.644, "c": 11.664, "beta": 104.17}, "sites": [["C", "4a", 0, 0.0109, 0], ["C", "4a", 0.0154, 0.2881, 0.4197], ["C", "4a", 0.0818, 0.0951, 0.5584], ["C", "4a", 0.1312, 0.475, 0.9498], ["C", "4a", 0.2311, 0.1134, 0.316], ["C", "4a", 0.237, 0.2144, 0.2264], ["C", "4a", 0.3278, 0.0234, 0.3717], ["C", "4a", 0.3396, 0.2225, 0.1865], ["C", "4a", 0.3594, 0.2798, 0.7305], ["C", "4a", 0.4228, 0.461, 0.8965], ["C", "4a", 0.429, 0.0296, 0.3301], ["C", "4a", 0.4294, 0.3149, 0.8531], ["C", "4a", 0.4354, 0.1283, 0.2388], ["H", "4a", 0.0052, 0.3678, 0.7112], ["H", "4a", 0.1143, 0.4277, 0.0202], ["H", "4a", 0.1361, 0.0627, 0.6289], ["H", "4a", 0.1496, 0.3938, 0.8984], ["H", "4a", 0.1597, 0.1048, 0.3404], ["H", "4a", 0.1715, 0.2782, 0.192], ["H", "4a", 0.1987, 0.455, 0.4736], ["H", "4a", 0.2101, 0.318, 0.6444], ["H", "4a", 0.3243, 0.0408, 0.9369], ["H", "4a", 0.3446, 0.2914, 0.1245], ["H", "4a", 0.364, 0.4701, 0.3547], ["H", "4a", 0.4966, 0.3871, 0.5292], ["O", "4a", 0.2499, 0.3425, 0.7121], ["O", "4a", 0.3945, 0.2142, 0.6553], ["N", "4a", 0.0287, 0.4382, 0.3859], ["N", "4a", 0.0896, 0.2415, 0.522]]}}, "measured": ["Measured at 90 K: a = 11.711 Å, b = 8.644 Å, c = 11.664 Å and β = 104.17° (Long et al., Crystal Growth & Design, 2008; COD 4503729). The relaxed volume is 4.3% smaller. In the measured cell, the relaxed fractional coordinates put every atom but H within 0.11 Å of its measured place, and every H within 0.28 Å. A measured place of H is often rough, above all where it was found with X-rays, which hardly see H and put it too near the atom that it is bonded to."], "notes_on_the_results": {"notes": ["DFT reaches this structure both by itself and after a learned potential has taken the relaxation's first steps. No distortion of lower symmetry was looked for, except any that an order of spins or orbitals brings, so the crystal may be unstable against one.", "The strongest bonds, judged by their lengths, form separate C₁₃H₁₂O₂N₂ groups, and the shortest contact between those is H–N at 1.66 Å. Between atoms other than H it is O–N at 2.64 Å.", "No moments survive from a start with parallel spins.", "The band gap is direct, at the zone-boundary point k = (0.5, 0.5, −0.5). The valence bands are as high at a point near k = (0, 0.32, 0), to within 0.01 eV. Here k is in the reciprocal axes of the conventional cell."]}, "run_times": {"relaxation_and_ground_state": ["The learned potential PET-MAD, first guess at the structure, which DFT may not use (58 atoms): 40 s on 4 vCPUs (AMD EPYC).", "r²SCAN+rVV10 single point, 2 runs (58 atoms, 18 k-points, spin-polarised): 21 to 32 s each on 16 vCPUs (Intel Xeon).", "r²SCAN+rVV10 relaxation, 4 runs (58 atoms): from 13 s (18 k-points, 2 steps) to 43 s (18 k-points, 15 steps) on 16 vCPUs, summing to 1.8 min.", "r²SCAN+rVV10 single point with band energies, 2 runs (58 atoms, 18 k-points): 10 s (bands at 23 k-points) and 18 s (bands at 56 k-points) on 16 vCPUs (AMD EPYC).", "Together these used 52 vCPU-minutes."]}}